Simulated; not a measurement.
{"material": "amorphous Al₀.₉Mg₀.₁O₁.₄₅ on monolayer MoSe₂", "family": "amorphous insulators on monolayer channels", "design": {"channel": "MoSe2", "host": "Al", "guest": "Mg", "share": 0.1, "nitrogen": 0}, "what": "one periodic stack of amorphous Al₀.₉Mg₀.₁O₁.₄₅ and monolayer MoSe₂, with two interfaces", "formula": "Al54Mg6Mo12H8O91Se24", "method": "A stack is periodic, with one perfect trigonal prismatic sheet of 12 formula units between the two faces of a film of the insulator. The film was melted and quenched alone by the learned potential PET-MAD, with every mass set to 25 u, and four hydrogens on each face, which extra anions balance (two H₂O in an oxide). Restraints kept it within 21 Å, the anions apart, and each hydrogen on an anion near its face. That potential, with D3's dispersion, laid the sheet on the film and set the stack's height. Then r²SCAN+rVV10 relaxed its atoms for up to about eight steps at Γ, and r²SCAN at one other k-point lined up the sheet and the film's middle by the potentials at their atoms. The insulator's edges are medians over 6 cells of the glass alone, which PET-MAD quenched and r²SCAN relaxed. They are from PBE0 with 1/ε∞ of exact exchange, in one snapshot of PET-MAD's zero-point and 300 K vibrations. The sheet is cut from the 2H crystal, as r²SCAN+rVV10 relaxes that. Its edges are the free sheet's in HSE06, each moved as spin–orbit coupling moves r²SCAN's. The code is our DFT code, but for the crystal, the spin–orbit shifts and the glass's ε∞, which are VASP's.", "check_against_measurements": {"summary": "This method failed its check, against 20 barriers for holes by photoemission on MoS₂ and WS₂ of one or more layers. A change of insulator was 1.31 eV off (root mean square), where 0.5 was allowed and predicting no change gives 1.28. The values were 1.0 eV off, and the worst, one each of TiO₂ and ZnO, 2.5 eV. Three changes of channel on silica were 0.95 eV off, against 0.57. Six conduction edges by internal photoemission were from 0.4 eV too low to 1.4 eV too high. These figures are from before hydrogen was tethered to the anions in the melt. The channel's gap, which the barrier for electrons subtracts, is unchecked, as are the density, the permittivity and the bonds.", "properties": {}}, "caveats": ["The barriers rest on the dipoles of the film's faces, which the potential and the assumed amount of hydrogen set, and the standard errors leave that out. The potential feels no long-range field, and nothing keeps a film unpolarised. So a stack's barriers are for the film's middle, between faces whose own can differ by 2 eV. An insulator that is grown on a sheet may meet it quite differently, and its screening of the sheet's gap isn't included.", "A stack has a gap if r²SCAN gives it over 0.3 eV at its one k-point. The others are averaged in, and the mean is unsound if they are the majority.", "By our own rule, a cell is partly crystallised if its cations' strongest Bragg peak is over half a perfect crystal's. Glassy ones have 0.15 to 0.4 of it, and some lie between.", "The hybrid's gaps of these glasses can miss those of real films by about 2 eV either way. Silica's is 9.9 eV against a measured 8.9 (Afanas'ev and Stesmans, 2000).", "The quick quench leaves defects in some films, such as molecules of water, or silicon with under four anions."], "this_stack": {"electron_barrier_ev": 2.351, "hole_barrier_ev": 2.935, "r2scan_gap_at_one_k_point_ev": 1.988}, "mean_of_all_stacks": {"electron_barrier_ev": 1.892, "hole_barrier_ev": 3.392, "percent_with_a_gap": 100.0}, "partly_crystallised": false, "strongest_bragg_peak_of_the_cations": 0.194, "closest_pair_across_without_hydrogen": {"atoms": "Se–O", "angstrom": 3.02}, "hydrogens_on_no_anion": 0, "oxygens_with_two_or_more_hydrogens": 0, "quench_ps": 14.4, "structure_from_learned_potential": {"lattice_angstrom": [[11.46, 0.0, 0.0], [-5.73, 9.924, 0.0], [0.0, 0.0, 24.9]], "sites_fractional": [["Mo", 0.1938, 0.6791, 0.0601], ["Se", 0.8599, 0.3434, 0.9951], ["Se", 0.8621, 0.3461, 0.1278], ["Mo", 0.3614, 0.013, 0.0609], ["Se", 0.0274, 0.6773, 0.9933], ["Se", 0.0279, 0.6796, 0.1267], ["Mo", 0.1949, 0.1792, 0.0604], ["Se", 0.8613, 0.8456, 0.9936], ["Se", 0.8637, 0.8443, 0.1264], ["Mo", 0.3612, 0.5116, 0.0605], ["Se", 0.0278, 0.1786, 0.9942], ["Se", 0.0291, 0.1801, 0.1266], ["Mo", 0.529, 0.8452, 0.0614], ["Se", 0.1949, 0.5121, 0.9938], ["Se", 0.1945, 0.514, 0.1263], ["Mo", 0.5275, 0.3453, 0.0616], ["Se", 0.1963, 0.0128, 0.9936], ["Se", 0.1927, 0.0113, 0.1265], ["Mo", 0.6961, 0.6782, 0.0602], ["Se", 0.3625, 0.3456, 0.9941], ["Se", 0.3599, 0.3455, 0.1275], ["Mo", 0.863, 0.0118, 0.0613], ["Se", 0.5283, 0.679, 0.9941], ["Se", 0.5302, 0.6777, 0.1265], ["Mo", 0.6948, 0.1781, 0.062], ["Se", 0.363, 0.8466, 0.9945], ["Se", 0.3603, 0.8456, 0.1266], ["Mo", 0.8618, 0.512, 0.0608], ["Se", 0.5291, 0.1795, 0.9952], ["Se", 0.5272, 0.1787, 0.1281], ["Mo", 0.0286, 0.8448, 0.0596], ["Se", 0.694, 0.51, 0.9943], ["Se", 0.6958, 0.5127, 0.1274], ["Mo", 0.0281, 0.3455, 0.0606], ["Se", 0.6961, 0.0117, 0.9963], ["Se", 0.696, 0.011, 0.1283], ["Al", 0.3727, 0.27, 0.3075], ["O", 0.6838, 0.9839, 0.2797], ["O", 0.7796, 0.8218, 0.4233], ["O", 0.0569, 0.8311, 0.678], ["Al", 0.0808, 0.2516, 0.2885], ["O", 0.5352, 0.023, 0.7021], ["O", 0.392, 0.6941, 0.235], ["O", 0.6041, 0.6489, 0.5715], ["O", 0.6025, 0.0451, 0.8956], ["O", 0.9092, 0.3203, 0.4334], ["Al", 0.9842, 0.2319, 0.4603], ["Al", 0.6444, 0.4048, 0.4658], ["Al", 0.1492, 0.907, 0.743], ["O", 0.8948, 0.1384, 0.5178], ["O", 0.9247, 0.362, 0.5841], ["Al", 0.1552, 0.7234, 0.8154], ["O", 0.3384, 0.7339, 0.6698], ["O", 0.6709, 0.1663, 0.5356], ["O", 0.7047, 0.5193, 0.8418], ["Al", 0.6684, 0.4497, 0.7105], ["O", 0.2912, 0.1492, 0.2539], ["O", 0.7323, 0.3941, 0.5926], ["O", 0.1948, 0.4209, 0.5809], ["Al", 0.7963, 0.3403, 0.5407], ["O", 0.1972, 0.2263, 0.3292], ["Al", 0.1644, 0.1331, 0.3917], ["O", 0.7044, 0.2264, 0.3481], ["Al", 0.3902, 0.8147, 0.6037], ["O", 0.674, 0.8781, 0.5131], ["Mg", 0.1123, 0.0101, 0.2888], ["Al", 0.3764, 0.8676, 0.4112], ["O", 0.8241, 0.8154, 0.8472], ["O", 0.1117, 0.6239, 0.2656], ["O", 0.7349, 0.0136, 0.3906], ["O", 0.0999, 0.8096, 0.5587], ["O", 0.7847, 0.7664, 0.6566], ["O", 0.0536, 0.2047, 0.6318], ["O", 0.3091, 0.9058, 0.6297], ["Al", 0.6346, 0.1719, 0.8511], ["Al", 0.963, 0.0797, 0.5687], ["Al", 0.304, 0.3943, 0.4478], ["O", 0.5067, 0.9677, 0.4623], ["O", 0.5253, 0.2293, 0.8413], ["Mg", 0.6087, 0.8701, 0.4415], ["Al", 0.7001, 0.0208, 0.5493], ["O", 0.4496, 0.5537, 0.6801], ["Al", 0.3931, 0.4446, 0.7382], ["O", 0.3883, 0.3634, 0.8051], ["O", 0.0976, 0.9517, 0.4707], ["O", 0.8116, 0.4444, 0.4844], ["Al", 0.8457, 0.7735, 0.2953], ["Al", 0.8826, 0.3254, 0.3633], ["O", 0.3956, 0.4751, 0.3915], ["Al", 0.9629, 0.5165, 0.4435], ["Al", 0.9834, 0.8298, 0.5158], ["O", 0.0313, 0.453, 0.6728], ["O", 0.2475, 0.5732, 0.3317], ["O", 0.8165, 0.7009, 0.4998], ["O", 0.2042, 0.0896, 0.6373], ["O", 0.7949, 0.3287, 0.8651], ["O", 0.2474, 0.8472, 0.4604], ["Al", 0.5377, 0.1731, 0.3776], ["O", 0.0078, 0.1207, 0.4152], ["O", 0.9766, 0.5083, 0.3701], ["O", 0.407, 0.1927, 0.3585], ["O", 0.5471, 0.6667, 0.8301], ["Al", 0.5532, 0.3687, 0.8054], ["O", 0.6473, 0.5181, 0.4188], ["Al", 0.6843, 0.6499, 0.8099], ["Al", 0.7419, 0.7819, 0.5351], ["O", 0.7708, 0.6513, 0.3434], ["O", 0.0519, 0.9948, 0.7545], ["Al", 0.9541, 0.864, 0.8003], ["Al", 0.8576, 0.415, 0.6466], ["Al", 0.8851, 0.7167, 0.6921], ["O", 0.295, 0.7203, 0.8412], ["O", 0.3954, 0.3674, 0.5903], ["O", 0.8458, 0.5479, 0.6842], ["Al", 0.2323, 0.1041, 0.4996], ["O", 0.8026, 0.0196, 0.606], ["Mg", 0.5879, 0.1185, 0.6284], ["O", 0.7333, 0.3863, 0.7666], ["Al", 0.1648, 0.9182, 0.6206], ["O", 0.4884, 0.9997, 0.3609], ["Al", 0.6557, 0.0491, 0.3392], ["Al", 0.8372, 0.9865, 0.2662], ["Mg", 0.1, 0.1288, 0.6978], ["Al", 0.1889, 0.7453, 0.5168], ["O", 0.8991, 0.9391, 0.3253], ["O", 0.1405, 0.151, 0.5445], ["O", 0.0054, 0.8136, 0.2692], ["Al", 0.6361, 0.9807, 0.7468], ["O", 0.586, 0.5136, 0.7557], ["O", 0.1478, 0.3742, 0.4693], ["Al", 0.3965, 0.6189, 0.3673], ["O", 0.2938, 0.6993, 0.5527], ["Mg", 0.1738, 0.5947, 0.7145], ["Al", 0.1262, 0.8508, 0.413], ["O", 0.4782, 0.2024, 0.6289], ["O", 0.3088, 0.0255, 0.7211], ["O", 0.9708, 0.6939, 0.43], ["Al", 0.8032, 0.6813, 0.4217], ["O", 0.0027, 0.1055, 0.2486], ["Al", 0.4516, 0.6985, 0.7037], ["Al", 0.3551, 0.8994, 0.7004], ["Al", 0.2175, 0.5161, 0.5207], ["O", 0.1317, 0.9764, 0.3684], ["Al", 0.2304, 0.5734, 0.2605], ["O", 0.3234, 0.5642, 0.7562], ["Al", 0.6411, 0.2138, 0.7354], ["Al", 0.3704, 0.1822, 0.684], ["O", 0.503, 0.8164, 0.7596], ["Al", 0.5601, 0.3598, 0.5973], ["O", 0.7386, 0.2593, 0.6764], ["Al", 0.4796, 0.4976, 0.5432], ["O", 0.0993, 0.5743, 0.4917], ["Al", 0.5133, 0.1023, 0.4956], ["O", 0.9605, 0.2691, 0.3208], ["O", 0.7591, 0.8126, 0.2455], ["Al", 0.7525, 0.908, 0.6611], ["O", 0.508, 0.4267, 0.2988], ["O", 0.0025, 0.5741, 0.8165], ["Al", 0.583, 0.5426, 0.3505], ["O", 0.1863, 0.3998, 0.2462], ["O", 0.2905, 0.283, 0.704], ["O", 0.4249, 0.7439, 0.4124], ["O", 0.5426, 0.9537, 0.5864], ["O", 0.5213, 0.2741, 0.7278], ["O", 0.0991, 0.8474, 0.8132], ["Al", 0.4136, 0.6883, 0.8112], ["O", 0.5449, 0.6745, 0.3308], ["Mg", 0.5782, 0.7754, 0.2662], ["Al", 0.6053, 0.6365, 0.6433], ["O", 0.6668, 0.1204, 0.7874], ["O", 0.5731, 0.235, 0.4449], ["O", 0.2713, 0.2254, 0.4466], ["O", 0.2111, 0.7767, 0.7443], ["O", 0.3773, 0.5204, 0.4994], ["Al", 0.1246, 0.6314, 0.3361], ["O", 0.6132, 0.485, 0.6494], ["Al", 0.0527, 0.3616, 0.6209], ["O", 0.9145, 0.9045, 0.5585], ["O", 0.3692, 0.095, 0.5216], ["Al", 0.8311, 0.4761, 0.8232], ["O", 0.7803, 0.9895, 0.7216], ["O", 0.5825, 0.7877, 0.6559], ["O", 0.5651, 0.4113, 0.5243], ["O", 0.2109, 0.7872, 0.368], ["Al", 0.8623, 0.9733, 0.3902], ["Al", 0.2237, 0.2608, 0.6002], ["O", 0.8376, 0.7252, 0.7607], ["H", 0.3414, 0.1366, 0.2258], ["H", 0.2156, 0.3795, 0.2129], ["H", 0.0366, 0.7508, 0.2605], ["H", 0.3846, 0.749, 0.207], ["H", 0.5175, 0.9625, 0.8949], ["H", 0.8723, 0.327, 0.879], ["H", 0.3126, 0.2797, 0.8165], ["H", 0.8121, 0.8423, 0.8823]]}, "structure_after_r2scan": {"lattice_angstrom": [[11.46, 0.0, 0.0], [-5.73, 9.924, 0.0], [0.0, 0.0, 24.9]], "sites_fractional": [["Mo", 0.2654, 0.7039, 0.0559], ["Se", 0.933, 0.3709, 0.9897], ["Se", 0.9343, 0.3714, 0.1228], ["Mo", 0.4344, 0.0391, 0.056], ["Se", 0.0998, 0.7046, 0.9889], ["Se", 0.0999, 0.7049, 0.1231], ["Mo", 0.2683, 0.2056, 0.0556], ["Se", 0.9339, 0.8718, 0.9897], ["Se", 0.9347, 0.8713, 0.1235], ["Mo", 0.4341, 0.5381, 0.0554], ["Se", 0.1002, 0.2035, 0.9891], ["Se", 0.1027, 0.206, 0.1227], ["Mo", 0.6011, 0.8709, 0.0563], ["Se", 0.2669, 0.5382, 0.9886], ["Se", 0.2659, 0.5365, 0.1215], ["Mo", 0.6011, 0.3726, 0.0566], ["Se", 0.2678, 0.0381, 0.9889], ["Se", 0.2675, 0.0388, 0.1224], ["Mo", 0.7675, 0.705, 0.0565], ["Se", 0.4354, 0.372, 0.9887], ["Se", 0.4337, 0.3721, 0.1228], ["Mo", 0.9347, 0.0382, 0.057], ["Se", 0.6016, 0.7054, 0.989], ["Se", 0.5995, 0.7034, 0.1228], ["Mo", 0.7666, 0.204, 0.0565], ["Se", 0.4329, 0.8701, 0.9902], ["Se", 0.4334, 0.8717, 0.1222], ["Mo", 0.9337, 0.5386, 0.0562], ["Se", 0.6009, 0.2063, 0.99], ["Se", 0.6004, 0.2053, 0.1233], ["Mo", 0.1007, 0.8714, 0.056], ["Se", 0.7674, 0.5387, 0.9894], ["Se", 0.7679, 0.5389, 0.1235], ["Mo", 0.1001, 0.3705, 0.0554], ["Se", 0.7684, 0.0377, 0.9901], ["Se", 0.7675, 0.0375, 0.1236], ["Al", 0.3573, 0.2643, 0.3084], ["O", 0.6696, 0.9797, 0.2794], ["O", 0.7658, 0.8174, 0.4221], ["O", 0.0392, 0.8243, 0.6799], ["Al", 0.065, 0.2487, 0.2876], ["O", 0.5166, 0.0153, 0.7042], ["O", 0.3807, 0.6918, 0.2348], ["O", 0.586, 0.6418, 0.573], ["O", 0.5996, 0.035, 0.8957], ["O", 0.8929, 0.3149, 0.4335], ["Al", 0.9663, 0.2254, 0.461], ["Al", 0.6283, 0.4007, 0.4665], ["Al", 0.1308, 0.9002, 0.7453], ["O", 0.8774, 0.1323, 0.5185], ["O", 0.9082, 0.357, 0.5854], ["Al", 0.1383, 0.718, 0.8177], ["O", 0.3198, 0.7261, 0.6721], ["O", 0.6538, 0.1603, 0.5365], ["O", 0.6878, 0.5118, 0.8445], ["Al", 0.6509, 0.4417, 0.7122], ["O", 0.2759, 0.1425, 0.2549], ["O", 0.7137, 0.3857, 0.5938], ["O", 0.1778, 0.4142, 0.5822], ["Al", 0.7796, 0.3343, 0.5418], ["O", 0.1801, 0.2203, 0.3287], ["Al", 0.148, 0.1288, 0.392], ["O", 0.6889, 0.2225, 0.3482], ["Al", 0.3734, 0.8076, 0.6058], ["O", 0.6571, 0.8717, 0.5138], ["Mg", 0.0988, 0.0055, 0.2901], ["Al", 0.3609, 0.8627, 0.4119], ["O", 0.8036, 0.8085, 0.8484], ["O", 0.1, 0.6235, 0.266], ["O", 0.719, 0.0083, 0.3899], ["O", 0.0828, 0.8028, 0.5601], ["O", 0.7661, 0.7586, 0.6586], ["O", 0.0366, 0.198, 0.633], ["O", 0.2912, 0.8982, 0.6316], ["Al", 0.6234, 0.1644, 0.8532], ["Al", 0.9446, 0.0727, 0.5694], ["Al", 0.2859, 0.3883, 0.4489], ["O", 0.4912, 0.9639, 0.4626], ["O", 0.5123, 0.2206, 0.8441], ["Mg", 0.5938, 0.8666, 0.4419], ["Al", 0.6816, 0.0138, 0.5503], ["O", 0.4337, 0.5466, 0.6831], ["Al", 0.3771, 0.4372, 0.7409], ["O", 0.3732, 0.3552, 0.8078], ["O", 0.0804, 0.9444, 0.4722], ["O", 0.7951, 0.4386, 0.4855], ["Al", 0.8334, 0.7705, 0.2943], ["Al", 0.8675, 0.3211, 0.3634], ["O", 0.377, 0.468, 0.3925], ["Al", 0.9467, 0.5101, 0.4444], ["Al", 0.9657, 0.8228, 0.5172], ["O", 0.0134, 0.4455, 0.6745], ["O", 0.2343, 0.5702, 0.3317], ["O", 0.7984, 0.6957, 0.5002], ["O", 0.1867, 0.0829, 0.6389], ["O", 0.781, 0.3224, 0.8674], ["O", 0.2316, 0.8404, 0.4617], ["Al", 0.5221, 0.1681, 0.3782], ["O", 0.991, 0.1158, 0.4152], ["O", 0.9628, 0.5039, 0.3707], ["O", 0.3899, 0.1862, 0.3596], ["O", 0.5298, 0.6592, 0.8325], ["Al", 0.538, 0.3597, 0.808], ["O", 0.6337, 0.5135, 0.4183], ["Al", 0.6663, 0.641, 0.8119], ["Al", 0.7237, 0.775, 0.5365], ["O", 0.7581, 0.6483, 0.3426], ["O", 0.0335, 0.9879, 0.7562], ["Al", 0.9352, 0.8576, 0.8021], ["Al", 0.8399, 0.408, 0.6479], ["Al", 0.8674, 0.7092, 0.6937], ["O", 0.2789, 0.7155, 0.8432], ["O", 0.3774, 0.3601, 0.5916], ["O", 0.8278, 0.5404, 0.6858], ["Al", 0.2143, 0.0977, 0.5005], ["O", 0.7845, 0.0126, 0.6071], ["Mg", 0.5701, 0.1121, 0.63], ["O", 0.716, 0.3795, 0.7693], ["Al", 0.1473, 0.9114, 0.6224], ["O", 0.4731, 0.995, 0.3611], ["Al", 0.6402, 0.045, 0.3388], ["Al", 0.8238, 0.9844, 0.2648], ["Mg", 0.0831, 0.1231, 0.6998], ["Al", 0.1727, 0.7389, 0.5181], ["O", 0.8868, 0.9375, 0.324], ["O", 0.1223, 0.1436, 0.5456], ["O", 0.9936, 0.8107, 0.2689], ["Al", 0.618, 0.9727, 0.7484], ["O", 0.5697, 0.5057, 0.758], ["O", 0.1298, 0.3671, 0.471], ["Al", 0.3823, 0.6131, 0.3679], ["O", 0.277, 0.6927, 0.5545], ["Mg", 0.155, 0.5869, 0.7168], ["Al", 0.1103, 0.8452, 0.4145], ["O", 0.4601, 0.1959, 0.6311], ["O", 0.2904, 0.0182, 0.7231], ["O", 0.9545, 0.6876, 0.4307], ["Al", 0.789, 0.6773, 0.4219], ["O", 0.9867, 0.1059, 0.2461], ["Al", 0.4334, 0.6908, 0.7057], ["Al", 0.3363, 0.8921, 0.7023], ["Al", 0.2, 0.5093, 0.5222], ["O", 0.1155, 0.9711, 0.37], ["Al", 0.2185, 0.5725, 0.2609], ["O", 0.3059, 0.5563, 0.7587], ["Al", 0.6245, 0.207, 0.7375], ["Al", 0.3526, 0.1752, 0.6862], ["O", 0.4856, 0.8083, 0.7616], ["Al", 0.5422, 0.3526, 0.5987], ["O", 0.7205, 0.2536, 0.6784], ["Al", 0.4612, 0.4905, 0.5445], ["O", 0.083, 0.5682, 0.4928], ["Al", 0.4973, 0.0979, 0.4961], ["O", 0.9456, 0.265, 0.3211], ["O", 0.7478, 0.8104, 0.2442], ["Al", 0.7338, 0.9005, 0.6622], ["O", 0.495, 0.4195, 0.2995], ["O", 0.986, 0.5677, 0.819], ["Al", 0.5722, 0.5385, 0.3499], ["O", 0.169, 0.3983, 0.2454], ["O", 0.2741, 0.2762, 0.7066], ["O", 0.4111, 0.7401, 0.412], ["O", 0.5251, 0.9474, 0.5881], ["O", 0.5039, 0.2663, 0.7304], ["O", 0.0799, 0.8403, 0.8151], ["Al", 0.3961, 0.6807, 0.8134], ["O", 0.5298, 0.667, 0.3307], ["Mg", 0.5663, 0.7712, 0.2664], ["Al", 0.587, 0.6287, 0.645], ["O", 0.6522, 0.1138, 0.7888], ["O", 0.5573, 0.2309, 0.4454], ["O", 0.253, 0.2192, 0.4475], ["O", 0.1936, 0.7705, 0.7466], ["O", 0.3601, 0.5144, 0.5004], ["Al", 0.1106, 0.6281, 0.3368], ["O", 0.5949, 0.4769, 0.6512], ["Al", 0.0357, 0.3552, 0.6222], ["O", 0.8967, 0.8974, 0.56], ["O", 0.3535, 0.0916, 0.5218], ["Al", 0.8148, 0.4696, 0.8257], ["O", 0.7616, 0.9808, 0.723], ["O", 0.5634, 0.7802, 0.6572], ["O", 0.5484, 0.4063, 0.525], ["O", 0.1962, 0.7833, 0.3689], ["Al", 0.847, 0.9688, 0.3893], ["Al", 0.2058, 0.2516, 0.6013], ["O", 0.8212, 0.7168, 0.7626], ["H", 0.3247, 0.1254, 0.2277], ["H", 0.1821, 0.375, 0.2094], ["H", 0.0266, 0.7489, 0.2607], ["H", 0.3768, 0.7485, 0.2068], ["H", 0.5162, 0.9513, 0.8919], ["H", 0.8561, 0.3263, 0.8863], ["H", 0.2963, 0.2728, 0.8196], ["H", 0.7754, 0.8487, 0.8755]]}, "definitions": "The barrier for holes is the channel's valence edge less the insulator's, and that for electrons is the insulator's conduction edge less the channel's. By our own rule, the glass's valence edge passes over one filled level for every 20 anions, which in oxides usually puts it 0.2 to 0.7 eV under the highest, and with nitrogen can put it further. Its conduction edge passes over up to as many empty levels that are spread over fewer than ten atoms.", "run_times": ["r²SCAN and HSE06 on the channel in our DFT code, 2 runs (3 to 12 atoms): 10 to 58 s each on 16 vCPUs (AMD EPYC).", "melt, quench and vibrations of the glass with PET-MAD, 6 runs (125 atoms): 3,907 to 4,171 s each on 4 vCPUs (AMD EPYC).", "r²SCAN relaxation of the glass in our DFT code, 6 runs (125 atoms): 93 to 195 s each on 16 vCPUs (AMD EPYC).", "levels of the glass in our DFT code, once with HSE06 and twice with dielectric-dependent PBE0, 6 runs (125 atoms): 194 to 330 s each on 16 vCPUs (AMD EPYC).", "melt and quench of the film with PET-MAD, 16 runs (159 atoms): 2,422 to 4,992 s each on 4 vCPUs (AMD EPYC).", "relaxation of the sheet on the film with PET-MAD and D3, 16 runs (195 atoms): 284 to 959 s each on 4 vCPUs (AMD EPYC, Intel Xeon).", "r²SCAN+rVV10 relaxation of the stack in our DFT code, 16 runs (195 atoms): 62 to 202 s each on 16 vCPUs (AMD EPYC, Intel Xeon)."]}